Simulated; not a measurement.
{"formula": "WCoP2", "space_group": "P6_3/mmc", "property": "relaxed structure and formation energy", "method": {"name": "r²SCAN", "program": "our DFT code", "known_error": "On compounds other than oxides and halides in our tests, it missed measured formation enthalpies by 0.06 eV per atom and volumes by 1.6% on average. Its competing phases and elements may have used one too. Put on one zero, their energies agreed within 0.13 meV per atom in nine of ten, but about one magnetic run in fifty ended in another state."}, "notes": ["A learned potential took the relaxation's first steps, and DFT finished it. No distortion of lower symmetry was looked for, except any that an order of spins or orbitals brings, so the crystal may be unstable against one.", "The values with spin–orbit coupling rest on a further run, with no atom moved. All the others leave it out. In our tests on six compounds, our DFT code and VASP differed by 0.01 eV per atom on average in the coupling's effect on the formation energy.", "The hull is built from a list of measured and predicted phases of these elements, in the same method. Most of those were relaxed by a learned potential and then loosely by DFT, which in a few left the potential's cell as it was.", "In our tests the cohesive energies of 22 transition metals missed by 0.4 eV per atom on average, and a compound carries its elements' errors in proportion.", "The states at the Fermi level are averaged over about 0.1 eV.", "The formation energy is relative to bcc W, ferromagnetic fcc Co (lower in r²SCAN than its usual form) and black P (measured enthalpies usually start from red P or else from white P, which lies higher).", "r²SCAN puts the magnetic metals Cr, Fe and Co too low in energy beside many of their compounds, so one that has been made can seem unstable, most of all where that element is among its competing phases. In our tests, the formation energies of CoSb, Co₂P, Zr₂Co, HfCo₂, FeGe, FeSi and Cr₃Si lay about 0.1 to 0.2 eV per atom above measured ones, but those of Pt's alloys with Cr or Fe (CrPt₃, FePt, FePt₃ and Fe₃Pt) lay about as far below."], "values": {"formation_energy_eV_per_atom": -0.499, "energy_above_hull_meV_per_atom": 0, "cohesive_energy_eV_per_atom": 5.37, "band_gap_eV": 0.0, "states_at_fermi_level_per_eV_per_atom": 0.47, "unenhanced_sommerfeld_coefficient_mJ_per_K2_per_mol_of_atoms": 1.12, "density_g_per_cm3": 9.68, "volume_Å3_per_atom": 13.07, "magnetic_order": "none", "formation_energy_with_spin_orbit_eV_per_atom": -0.481, "band_gap_with_spin_orbit_eV": 0.0, "states_at_fermi_level_with_spin_orbit_per_eV_per_atom": 0.47, "dimensions_of_bonding": 3, "is_polar": false, "nearest_neighbours_Å": {"Co–P": 2.25, "W–P": 2.47}, "neighbours": {"W": "6 P at 2.47 Å, 2 Co at 2.79 Å and 6 W at 3.29 Å [WP₆ trigonal prism]", "Co": "6 P at 2.25 Å and 2 W at 2.79 Å [CoP₆ octahedron, angles 86 to 94°]", "P": "3 Co at 2.25 Å and 3 W at 2.47 Å"}, "shortest_distances_of_other_pairs_Å": {"Co–Co": 3.29}, "lowest_mixture_of_other_formulas": [{"formula": "CoP", "space_group": "Pnma", "share_of_atoms": 0.5, "formation_energy_eV_per_atom": -0.505, "structure_is_from": "the Materials Project"}, {"formula": "WP", "space_group": "P-6m2", "share_of_atoms": 0.5, "formation_energy_eV_per_atom": -0.426, "structure_is_by_analogy": true}], "energy_above_that_mixture_meV_per_atom": -33}, "structure": {"cell": {"a": 3.29, "c": 11.154}, "sites": [["W", "2b", 0, 0, 0.25], ["Co", "2a", 0, 0, 0], ["P", "4f", "1/3", "2/3", 0.1086]], "relaxed_in": "r²SCAN", "before_relaxation": {"source": "a calculated one from the Open Quantum Materials Database", "space_group": "P6_3/mmc", "cell": {"a": 3.3, "c": 11.208}, "sites": [["W", "2b", 0, 0, 0.25], ["Co", "2a", 0, 0, 0], ["P", "4f", "1/3", "2/3", 0.1084]]}}, "notes_on_the_results": {"notes": ["Through its 6 P, W shares faces with 2 Co, edges with 6 W, and corners with 12 Co. Through its 6 P, Co shares faces with 2 W, edges with 6 Co, and corners with 12 W.", "Another structure of this formula, one from the Materials Project in space group P6_3/mmc too but with its atoms arranged differently, lies 184 meV per atom above the crystal.", "The relaxed crystal is itself among the listed phases, one from OQMD.", "No lower state came from starting with parallel or opposed spins."]}, "run_times": {"relaxation_and_ground_state": ["Our DFT code, r²SCAN single point, 9 runs: from 7 s (8 atoms, 432 k-points, light settings) to 34 s (16 atoms, 242 k-points, spin-polarised, light settings) on 4 vCPUs (AMD EPYC), summing to 1.8 min.", "Our DFT code, r²SCAN single point, 2 runs (16 atoms, 216 k-points, spin-polarised, light settings): 15 to 18 s each on 16 vCPUs (AMD EPYC).", "Our DFT code, r²SCAN relaxation (8 atoms, 484 k-points, 6 steps): 14 s on 4 vCPUs (AMD EPYC).", "Our DFT code, r²SCAN single point with band energies (8 atoms, 576 k-points, bands at 184 k-points): 18 s on 4 vCPUs (AMD EPYC).", "Our DFT code, r²SCAN single point with density of states (8 atoms, 243 k-points, 1,944-point k-mesh for the density of states): 11 s on 4 vCPUs (AMD EPYC).", "Our DFT code, r²SCAN+SOC single point with density of states (8 atoms, 243 k-points, 1,944-point k-mesh for the density of states): 9 s on 16 vCPUs (AMD EPYC).", "Together these used 21 vCPU-minutes."]}}